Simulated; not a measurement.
{"formula": "CuZn4", "space_group": "I4/m", "property": "optical response and colour of a metal", "method": {"name": "r²SCAN", "program": "dft", "known_error": "In our tests on 21 metals, its reflectance near 633 nm missed the measured one by 4 percentage points in the median, but by 19 to 28 in copper, TiN and AuAl₂, and in an earlier test by 38 in VN."}, "notes": ["The spectrum is that of independent particles, without local fields or spin–orbit coupling. The free electrons' damping isn't calculated, but taken as 0.1 eV. The transitions between bands are smeared by 0.1 eV, and their lifetimes, which would smooth peaks and dips, are left out.", "A reflectance is a flat surface's at normal incidence, and the colour is that of its mirror reflection in daylight. They and ε are means over polarisations. The film is free-standing and has that mean ε, and the sunlight is AM1.5G. The sphere is far smaller than the wavelength, and a value for a range is a mean over photon energy.", "r²SCAN puts the filled d bands of Cu too high, so any transitions from them begin too low, in a true metal by some tenths of an eV.", "The lowest plasmon is taken as the first energy at which ε₁ rises through zero with an ε₂ under 2, or under 5 if that zero is sharp. The strongest peak of energy loss can lie far higher. Over 8 eV ε₁ often grazes zero, so the plasmon can be many eV wide, and another zero could have counted. Its energy hasn't been tested against measurement."], "structure": {"cell": {"a": 5.943, "c": 3.763}, "sites": [["Cu", "2a", 0, 0, 0], ["Zn", "8h", 0.2028, 0.3988, 0]], "relaxed_in": "r²SCAN", "starting_structure": "a calculated one from the Alexandria database"}, "values": {"unscreened_plasma_energy_of_free_electrons_eV": 9.25, "polarisation_of_plasmon_and_onset": "none, as they are those of the mean ε", "lowest_plasmon_eV": 12.27, "interband_onset_eV": null, "reflectance_percent": {"450 nm": 80, "550 nm": 80, "633 nm": 79, "650 nm": 80}, "permittivity_at_633_nm": {"ε1": -27, "ε2": 24}, "interband_ε2": {"0.5 eV": 27, "0.75 eV": 9.8, "1 eV": 30, "1.25 eV": 41, "1.5 eV": 37, "2 eV": 23, "3 eV": 7.2, "5 eV": 4.5}, "plasmonic_quality_−ε1/ε2_at_633_nm": 1.1, "colour_CIELAB": {"L*": 91, "a*": -1, "b*": 0, "C*": 1}, "sunlight_absorbed_by_an_opaque_piece_percent": 19, "daylight_through_a_10_nm_film_percent": 15, "width_of_hyperbolic_range_eV": 0.0, "absorption_of_a_small_sphere_in_water_um2_per_um3": {"400 to 700 nm": 8.3, "700 to 1350 nm": 2.2}, "mean_interband_ε2_from_800_to_2500_nm": 28}, "ground_state": {"method": "r²SCAN", "program": "dft", "energy_above_hull_meV_per_atom": 46, "magnetic_order": "none"}, "notes_on_the_results": {"notes": ["The free electrons' plasma energy is 9.25 eV (9.2 across c and 9.3 along c). With the transitions between bands, the lowest plasmon lies at 12.27 eV, where the mean ε₁ rises through zero and ε₂, with the free electrons' part, is 0.94.", "Up to 8 eV, the mean ε₂ of the transitions between bands has local peaks of 41 at 1.3 eV and 9.7 at 4.1 eV. It is already over 1 at 0.3 eV, the lowest energy that is looked at, so no onset is given. A clear window, in which it stays under 1 just above the plasmon, is looked for only where the plasmon lies under 5 eV.", "Between 0.5 and 5 eV, a small sphere of it in water absorbs with its most prominent peak at 3.48 eV, where its cross-section for each volume is 49 μm² per μm³ and ε is −6.3 + 6.4i for the polarisation that absorbs most. By 5 eV that cross-section has risen further, to 78. The sphere's plasmon needs ε₁ near −3.5 and a small ε₂."]}, "run_times": {"this_property": ["r²SCAN single point with independent-particle optics (5 atoms, 864 k-points, 432-point k-mesh for the optics, 57 bands, k·p interpolation between the k-points): 49 s on 4 vCPUs (AMD EPYC)."]}}